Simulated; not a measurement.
{"formula": "GdBi", "space_group": "Fm-3m", "property": "Bader charges", "method": {"name": "r²SCAN+rVV10, with Bader's analysis of the density", "program": "our DFT code", "known_error": "In our tests on over 100 crystals, our DFT code's and VASP's mean charges of an element differed by 0.01 e in the median, and by about 0.3 e at most, in perchlorates, where our DFT code's match a calculation with all the electrons."}, "notes": ["A Bader charge is not an oxidation state: in a salt it's usually smaller, and in an alloy it also counts how the atoms share the space.", "Our own script averages the atoms' charges, and gives any maximum of the density on a bond between two like atoms of a non-metal or metalloid to those atoms.", "Electrons between the atoms, as in an electride, count as an atom's unless the density has a maximum there.", "The values leave out spin–orbit coupling."], "caution": "The crystal's structure or ground state is in some doubt; see the notes after the results.", "structure": {"cell": {"a": 6.345}, "sites": [["Gd", "4a", 0, 0, 0], ["Bi", "4b", 0.5, 0.5, 0.5]], "relaxed_in": "r²SCAN+rVV10", "starting_structure": "a calculated one from the Materials Project"}, "values": {"mean_charges_e": {"Gd": 1.58, "Bi": -1.58}, "mean_basin_volumes_Å3": {"Gd": 20.0, "Bi": 43.9}}, "ground_state": {"method": "r²SCAN+rVV10", "program": "our DFT code", "energy_above_hull_meV_per_atom": 0, "magnetic_order": "antiferromagnetic"}, "notes_on_the_results": {"notes": ["The remaining notes are on the crystal's structure and ground state.", "Spin–orbit coupling takes the ground state's density of states at the Fermi level from 0.12 to 0.17 per eV per atom.", "r²SCAN+rVV10 can choose the wrong magnetic order in a metal."]}, "run_times": {"this_property": ["Our DFT code, r²SCAN+rVV10 single point with Bader charges (4 atoms, 1,728 k-points, spin-polarised): 17 s on 16 vCPUs (AMD EPYC)."]}}